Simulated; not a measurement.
{"formula": "Y2O3", "space_group": "Ia-3", "property": "relaxed structure and ground state", "method": {"name": "rVV10", "program": "VASP 6.6.1", "in_general": "The crystal is relaxed with density functional theory in VASP, a plane-wave PAW code, using rVV10, a nonlocal van der Waals functional, with spin. DFT starts from a learned potential's guess (PET-MAD or PET-OMat) where that lies near the starting structure, and from the starting structure too where the guess goes far. A few collinear magnetic orders are tried wherever a moment survives, and the relaxation keeps the starting symmetry unless such an order lowers it. All this is at 0 K, for perfectly ordered crystals, without zero-point energy, spin–orbit coupling or a Hubbard U. VASP gives the energies, forces and stresses, and our own optimiser moves the atoms and the cell, with the stress corrected for the finite cutoff."}, "values": {"volume_Å3_per_atom": 15.29, "density_g_per_cm3": 4.91, "formation_energy_eV_per_atom": -3.796, "band_gap_eV": 3.82, "least_direct_gap_eV": 3.85, "magnetic_order": "none"}, "structure": {"cell": {"a": 10.694}, "sites": [["Y", "8a", 0, 0, 0], ["Y", "24d", 0.2816, 0, 0.25], ["O", "48e", 0.0983, 0.1412, 0.6296]], "relaxed_in": "rVV10", "starting_structure": "a measured one from the Crystallography Open Database", "before_relaxation": {"space_group": "Ia-3", "cell": {"a": 10.604}, "sites": [["Y", "8a", 0, 0, 0], ["Y", "24d", 0.2824, 0, 0.25], ["O", "48e", 0.0985, 0.1405, 0.6306]]}}, "measured": ["Measured at 295 K: a = 10.604 Å (Ferreira et al., Journal of Synchrotron Radiation, 2005; COD 1513300). The relaxed volume is 2.6% larger. In the measured cell, the relaxed fractional coordinates put every atom within 0.02 Å of its measured place."], "notes_on_the_results": {"notes": ["Relaxed Y₂O₃: space group Ia-3, 40 atoms in the primitive cell, 15.29 Å³ per atom, 4.91 g/cm³", "Neighbours: Y1 has 6 O at 2.30 Å [YO₆ octahedron, angles 80 to 100°]. Y2 has 6 O (2 at 2.26, 2 at 2.29 and 2 at 2.36 Å). O has 4 Y at 2.26 to 2.36 Å. The shortest Y–Y distance is 3.55 Å.", "Formation energy: −3.796 eV per atom, from hcp Y (space group P6_3/mmc) and O₂ molecules.", "Magnetism: no moments survive from a start with parallel spins.", "Band gap (rVV10): 3.82 eV, indirect, from a point near k = (0.5, 0, 0) to Γ. At their nearest, the two edges' k-points lie 0.29 Å⁻¹ apart. The least direct gap is 3.85 eV, at Γ. Here k is in the reciprocal axes of the conventional cell."]}, "run_times": {"this_calculation": ["The learned potential PET-MAD, first guess at the structure, which DFT may not use (40 atoms): 13 s on 4 vCPUs (AMD EPYC).", "VASP, rVV10 single point, 2 runs (40 atoms): 4.1 min (32 k-points) and 5.0 min (2×2×2 k-mesh, spin-polarised, light settings) on 32 vCPUs (AMD EPYC).", "The learned potential PET-OMat, finite-difference Hessian to precondition DFT's relaxation (40 atoms): 10 s on 4 vCPUs (Intel Xeon).", "VASP, rVV10 relaxation (40 atoms, 2×2×2 k-mesh, 4 steps): 15 min on 32 vCPUs (AMD EPYC).", "VASP, rVV10 single point with band energies (40 atoms, 3×3×3 k-mesh, bands at 38 k-points): 15 min on 32 vCPUs (AMD EPYC).", "Together these used 21 vCPU-hours."]}}